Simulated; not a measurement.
{"formula": "Zn2VO3(PO4)", "space_group": "Cm", "property": "phonon spectrum", "method": {"name": "harmonic phonons by finite displacements in r²SCAN", "program": "The DFT code for the forces and phonopy 4.13 for the interpolation, with our own scripts for the force constants and sums", "known_error": "In our tests of r²SCAN on insulators without moments, the highest optical frequency at Γ, without any longitudinal shift, was typically 1.3% from the measured one (91 crystals) and the entropy at 298 K 1.2% (62), with nine in ten within about 6 and 4%, but one soft polar mode was 30% too low."}, "notes": ["The force constants are from frozen waves at 6 distinct wavevectors, on a superlattice that is at least 9 Å across.", "The LO–TO splitting is from Born charges and ε∞ found by perturbation theory with r²SCAN.", "The optical frequencies at Γ are without the shift of the longitudinal modes.", "The sums over the modes are given whether or not the crystal survives to each temperature, and leave out anharmonicity and thermal expansion.", "An instability between the calculated wavevectors could be missed, as could a weak one to a uniform strain.", "The Debye temperature is that of a Debye spectrum with the same mean frequency, and can lie far from the usual one, which rests on the sound waves.", "The dispersion's lines are in the reciprocal axes of the conventional cell, and run from Γ up to the wave that doubles the primitive cell. A point with * is interpolated, which is least sure for the lowest branches, and can make a real mode imaginary. At ζ = 0 the longitudinal modes have their shift for that direction. On a superlattice under 10 Å across, a low mode with * can be off by half or more, as one was in our test of HfVGe. Here the interpolation may well make the lowest modes too soft.", "Wavevectors q are in the reciprocal axes of the conventional cell. After ≡ comes the shortest equivalent one.", "The remaining notes are on the crystal's structure and ground state.", "In our tests on thirteen oxides of pentavalent V, the gap in r²SCAN was from 13% narrower than the measured one to 30% wider, and more often wider."], "caution": "Some of these results are doubtful; see the notes after them.", "values": {"has_imaginary_modes": false, "highest_frequency_cm-1": 1132, "optical_frequencies_at_gamma_cm-1": [78, 109, 111, 143, 159, 167, 185, 193, 225, 268, 295, 314, 319, 320, 374, 376, 404, 423, 438, 482, 527, 552, 643, 797, 821, 829, 953, 1019, 1043, 1061], "highest_longitudinal_frequency_at_gamma_cm-1": 1132, "frequencies_at_zone_boundary_cm-1": {"q = (1/2, 1/2, 1/2)": [39, 88, 98, 110, 121, 127, 147, 161, 173, 189, 204, 243, 267, 278, 297, 303, 352, 367, 396, 406, 420, 460, 489, 534, 550, 644, 801, 839, 858, 975, 1046, 1061, 1078], "q = (1/2, 1/2, 0)": [61, 77, 87, 90, 110, 133, 137, 157, 175, 201, 214, 216, 254, 267, 313, 317, 353, 374, 390, 415, 426, 468, 474, 529, 556, 643, 816, 818, 876, 977, 1023, 1059, 1112], "q = (0, 0, 1/2)": [61, 84, 95, 110, 122, 139, 162, 175, 179, 215, 219, 230, 235, 258, 262, 307, 334, 354, 408, 420, 431, 445, 468, 538, 545, 648, 825, 830, 859, 946, 1027, 1057, 1108], "q = (1, 0, 0) ≡ (0, 1, 0)": [71, 87, 110, 118, 132, 150, 168, 172, 183, 197, 209, 232, 241, 247, 292, 319, 335, 358, 380, 417, 419, 442, 468, 529, 553, 650, 805, 845, 855, 952, 1022, 1051, 1105], "q = (1, 0, 1/2) ≡ (0, 1, 1/2)": [73, 81, 95, 96, 127, 130, 144, 152, 166, 188, 195, 236, 282, 286, 300, 311, 335, 372, 393, 412, 427, 436, 455, 539, 541, 654, 819, 835, 860, 952, 1023, 1056, 1087]}, "dispersion_cm-1": {"(ζ, 0, 0)": {"ζ = 0": [0, 0, 0, 78, 111, 122, 143, 159, 167, 193, 196, 225, 268, 295, 314, 319, 365, 374, 385, 420, 423, 476, 482, 533, 552, 651, 820, 829, 844, 985, 1035, 1061, 1105], "ζ = 1/2*": [61, 66, 92, 107, 118, 123, 129, 158, 160, 194, 202, 220, 259, 269, 315, 324, 356, 372, 386, 419, 426, 472, 474, 530, 554, 649, 814, 843, 845, 978, 1021, 1084, 1095], "ζ = 1": [71, 87, 110, 118, 132, 150, 168, 172, 183, 197, 209, 232, 241, 247, 292, 319, 335, 358, 380, 417, 419, 442, 468, 529, 553, 650, 805, 845, 855, 952, 1022, 1051, 1105]}, "(0, ζ, 0)": {"ζ = 0": [0, 0, 0, 82, 109, 126, 146, 159, 169, 185, 206, 225, 295, 295, 314, 320, 323, 374, 376, 404, 424, 438, 482, 527, 562, 643, 797, 821, 911, 953, 1019, 1043, 1120], "ζ = 1/2*": [25, 64, 89, 112, 124, 148, 155, 158, 177, 186, 211, 217, 263, 280, 306, 318, 332, 375, 386, 388, 420, 444, 476, 528, 558, 647, 802, 825, 890, 954, 1020, 1047, 1112], "ζ = 1": [71, 87, 110, 118, 132, 150, 168, 172, 183, 197, 209, 232, 241, 247, 292, 319, 335, 358, 380, 417, 419, 442, 468, 529, 553, 650, 805, 845, 855, 952, 1022, 1051, 1105]}, "(0, 0, ζ)": {"ζ = 0": [0, 0, 0, 78, 111, 130, 143, 167, 168, 185, 193, 268, 283, 298, 314, 319, 325, 374, 376, 404, 423, 438, 482, 530, 552, 643, 797, 829, 902, 956, 1023, 1061, 1107], "ζ = 1/4*": [52, 54, 81, 112, 116, 129, 134, 167, 171, 195, 209, 240, 261, 278, 301, 316, 326, 365, 397, 407, 433, 434, 477, 534, 549, 645, 808, 829, 883, 952, 1026, 1059, 1108], "ζ = 1/2": [61, 84, 95, 110, 122, 139, 162, 175, 179, 215, 219, 230, 235, 258, 262, 307, 334, 354, 408, 420, 431, 445, 468, 538, 545, 648, 825, 830, 859, 946, 1027, 1057, 1108]}}, "density_of_states": {"bin_width_cm-1": 100, "percent_of_modes": [9, 21, 14, 13, 13, 6, 3, 0, 9, 3, 8, 1]}, "mean_frequency_cm-1": 427, "mean_frequency_by_element_cm-1": {"Zn": 159, "V": 408, "P": 631, "O": 477}, "debye_temperature_of_the_mean_frequency_K": 819, "widest_gap_cm-1": 143, "branch_groups": [{"branches": 23, "range_cm-1": [0, 489], "kinetic_energy_percent": {"O": 60, "Zn": 26}}, {"branches": 2, "range_cm-1": [527, 562], "kinetic_energy_percent": {"O": 74, "P": 24}}, {"branches": 1, "range_cm-1": [640, 654], "kinetic_energy_percent": {"O": 50, "P": 41}}, {"branches": 3, "range_cm-1": [797, 911], "kinetic_energy_percent": {"O": 75, "V": 22}}, {"branches": 1, "range_cm-1": [946, 985], "kinetic_energy_percent": {"O": 77, "P": 21}}, {"branches": 3, "range_cm-1": [1019, 1132], "kinetic_energy_percent": {"O": 71, "P": 27}}], "zero_point_energy_meV_per_atom": 79.4, "vibrational_free_energy_meV_per_atom": {"50 K": 79, "100 K": 77, "200 K": 68, "298 K": 51, "600 K": -33, "1000 K": -197}, "vibrational_entropy_J_per_K_mol_atoms": {"50 K": 1.7, "100 K": 5.4, "200 K": 13.0, "298 K": 19.3, "600 K": 33.4, "1000 K": 45.2}, "isochoric_heat_capacity_J_per_K_mol_atoms": {"50 K": 3.3, "100 K": 7.9, "200 K": 14.0, "298 K": 17.6, "600 K": 22.2, "1000 K": 23.8}, "isochoric_specific_heat_at_298_K_J_per_g_K": 0.595, "mean_on_site_force_constant_N_per_m": {"Zn": 131, "V": 734, "P": 953, "O": 301}, "rms_displacement_along_one_axis_at_298_K_Å": null, "rms_displacement_along_one_axis_at_0_K_Å": null, "rms_displacement_by_axis_at_298_K_Å": null}, "structure": {"cell": {"a": 6.43, "b": 8.359, "c": 4.78, "beta": 104.33}, "sites": [["Zn", "4b", 0, 0.1913, 0], ["V", "2a", 0.2612, 0, 0.596], ["P", "2a", 0.7231, 0, 0.4063], ["O", "2a", 0.1135, 0, 0.2444], ["O", "2a", 0.5249, 0, 0.5378], ["O", "2a", 0.9164, 0, 0.6752], ["O", "4b", 0.221, 0.3487, 0.2261], ["O", "4b", 0.2645, 0.1706, 0.7902]], "relaxed_in": "r²SCAN", "starting_structure": "a calculated one from the Open Quantum Materials Database"}, "ground_state": {"method": "r²SCAN", "program": "dft", "energy_above_hull_meV_per_atom": 6, "magnetic_order": "none"}, "notes_on_the_results": {"notes": ["No mode is imaginary at the wavevectors that were calculated. Between them the interpolation dips to 16i cm⁻¹ in a few modes, which is probably its own error. Calculated directly at q = (0, 1/4, 1/8), where it gave 16i, the lowest mode is 36 cm⁻¹.", "The zone's boundary is listed only where a wave doubles the cell. The softest mode there has 53% of its kinetic energy on O, 27% on Zn and 13% on V. O moves furthest.", "The displacements are unsettled and may be far off, and the sums at 50 to 200 K are less sure than the rest, since they rest on the longest waves, which the interpolation makes too soft."]}, "run_times": {"this_property": ["r²SCAN single point, 40 runs (11 atoms): from 21 s to 35 s (both of those: 192 k-points) on 4 vCPUs (AMD EPYC), summing to 19 min.", "r²SCAN single point, 156 runs: from 11 s (22 atoms, 96 k-points) to 63 s (88 atoms, 20 k-points) on 16 vCPUs, summing to 56 min.", "r²SCAN DFPT permittivity and Born charges with their ground state (11 atoms, 147 k-points, further k-points of its own for the field's response): 9 s on 16 vCPUs (AMD EPYC).", "phonopy, phonon spectrum and thermal properties from given force constants (11 atoms): 4 s on 4 vCPUs (AMD EPYC).", "phonopy, phonon density of states from given force constants (11 atoms): 3 s on 4 vCPUs (AMD EPYC).", "phonopy, phonon dispersion from given force constants (11 atoms): 1 s on 4 vCPUs (AMD EPYC).", "Together these used 16 vCPU-hours."]}}